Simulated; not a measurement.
{"formula": "Cm2O2Se", "space_group": "P-3m1", "property": "electric field gradients and quadrupole couplings", "method": {"name": "r²SCAN", "program": "dft", "known_error": "In our tests on 74 crystals, none a known magnet or with a U, 83 quadrupole couplings lay typically 10% from the measured ones, but small ones can be far off, and in four salts with nearly degenerate d orbitals Fe's Mössbauer splittings were mostly 1.6 to 3 times too large."}, "notes": ["The gradients are for atoms at rest. Vzz is the tensor's principal value of largest size. A coupling is the size of eQVzz/h, for the isotope's tabulated quadrupole moment Q (Stone, IAEA, INDC(NDS)-0833, 2021).", "Spin–orbit coupling is left out, which can move the gradients at and beside Cm. In our tests it moved some heavy elements' by next to nothing, and Bi's in Bi₂Se₃ by over half.", "The gradients are those of the magnetic state, whose order, uneven filling of the orbitals or slight distortion can give a site a gradient or an asymmetry that the structure's symmetry forbids. Where it makes a site's atoms differ, the largest is given. An NQR line leaves out the hyperfine field of that order, which would split it.", "The remaining notes are on the crystal's structure and ground state.", "Nearly all the compounds of Cm from which the hull is built are copies of like elements' compounds, so a missing competing phase is likelier than usual.", "The gap in r²SCAN is typically 20 to 30% too narrow, by our tests.", "With spin–orbit coupling a gap in r²SCAN is usually too narrow, so it needn't be nearer the real one than the gap without.", "r²SCAN can choose the wrong magnetic order, or give one to a crystal that really has none."], "values": {"sites": {"Cm": {"Vzz_1e21_V_per_m2": null}, "O": {"Vzz_1e21_V_per_m2": -1.49, "asymmetry": 0.02, "Vzz_axis": "along c (towards a neighbouring Cm)", "isotope": "17O", "quadrupole_coupling_size_MHz": 0.923, "highest_NQR_line_MHz": 0.277}, "Se": {"Vzz_1e21_V_per_m2": 5.44, "asymmetry": 0.01}}}, "structure": {"cell": {"a": 3.95, "c": 6.961}, "sites": [["Cm", "2d", "1/3", "2/3", 0.2879], ["O", "2d", "1/3", "2/3", 0.6247], ["Se", "1a", 0, 0, 0]], "relaxed_in": "r²SCAN", "starting_structure": "a guess, made by putting other elements into another crystal's structure, with its cell estimated from like compounds, by learned potentials and a fit to DFT's volumes"}, "ground_state": {"method": "r²SCAN", "program": "dft", "energy_above_hull_meV_per_atom": 0, "magnetic_order": "antiferromagnetic"}, "notes_on_the_results": {"notes": ["In 10²¹ V/m², Vzz comes out as −2.01 (asymmetry 0.04) at Cm. That isn't given as a value, since the f shell may be partly filled, and this calculation can't be relied on for which of its orbitals are filled.", "Among the atoms of O, Vzz lies along 2 different directions.", "By Löwdin's projections, O's p orbital along the axis of Vzz holds 1.66 electrons, and the two across it 1.63 each on average. These counts move charge from anions to cations, so they compare only between sites with like neighbours, and to about 0.03 electron. In our tests an imbalance of under 0.2 electron followed the gradient poorly."]}, "run_times": {"this_property": ["r²SCAN single point with electric field gradients (20 atoms, 144 k-points, spin-polarised): 30 s on 16 vCPUs (AMD EPYC).", "r²SCAN single point (20 atoms, 144 k-points, spin-polarised): 71 s on 16 vCPUs (Intel Xeon).", "Together these used 27 vCPU-minutes."]}}